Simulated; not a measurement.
{"formula": "HfMo2", "space_group": "I4/mmm", "property": "optical response and colour of a metal", "method": {"name": "r²SCAN", "program": "dft", "known_error": "In our tests on 21 metals, its reflectance near 633 nm missed the measured one by 4 percentage points in the median, but by 19 to 28 in copper, TiN and AuAl₂, and in an earlier test by 38 in VN."}, "notes": ["The spectrum is that of independent particles, without local fields or spin–orbit coupling. The free electrons' damping isn't calculated, but taken as 0.1 eV. The transitions between bands are smeared by 0.1 eV, and their lifetimes, which would smooth peaks and dips, are left out.", "A reflectance is a flat surface's at normal incidence, and the colour is that of its mirror reflection in daylight. They and ε are means over polarisations. The film is free-standing and has that mean ε, and the sunlight is AM1.5G. The sphere is far smaller than the wavelength, and a value for a range is a mean over photon energy.", "The lowest plasmon is taken as the first energy at which ε₁ rises through zero with an ε₂ under 2, or under 5 if that zero is sharp. The strongest peak of energy loss can lie far higher. Over 8 eV ε₁ often grazes zero, so the plasmon can be many eV wide, and another zero could have counted. Its energy hasn't been tested against measurement."], "values": {"unscreened_plasma_energy_of_free_electrons_eV": 6.11, "least_unscreened_plasma_energy_over_polarisations_eV": 4.14, "polarisation_of_plasmon_and_onset": "across c", "lowest_plasmon_eV": 10.56, "interband_onset_eV": null, "reflectance_percent": {"450 nm": 59, "550 nm": 59, "633 nm": 59, "650 nm": 58}, "permittivity_at_633_nm": {"ε1": 9.0, "ε2": 34}, "interband_ε2": {"0.5 eV": 44, "0.75 eV": 38, "1 eV": 28, "1.25 eV": 24, "1.5 eV": 21, "2 eV": 33, "3 eV": 23, "5 eV": 15}, "colour_CIELAB": {"L*": 81, "a*": -1, "b*": 0, "C*": 1}, "sunlight_absorbed_by_an_opaque_piece_percent": 38, "daylight_through_a_10_nm_film_percent": 12, "width_of_hyperbolic_range_eV": 0.0, "absorption_of_a_small_sphere_in_water_um2_per_um3": {"400 to 700 nm": 8.8, "700 to 1350 nm": 4.7}, "mean_interband_ε2_from_800_to_2500_nm": 30}, "structure": {"cell": {"a": 3.212, "c": 10.044}, "sites": [["Hf", "2a", 0, 0, 0], ["Mo", "4e", 0, 0, 0.3207]], "relaxed_in": "r²SCAN", "starting_structure": "a calculated one from the Alexandria database"}, "ground_state": {"method": "r²SCAN", "program": "dft", "energy_above_hull_meV_per_atom": 48, "magnetic_order": "none"}, "notes_on_the_results": {"notes": ["The free electrons' plasma energy is 6.11 eV (6.9 across c and 4.1 along c). The plasmon is given for light polarised across c, where the crystal conducts best. That polarisation's ε₁ first rises through zero at 1.34 eV, but with an ε₂ of 21 that is too damped to count as a plasmon. The lowest zero that is sharp, or has little loss, is the plasmon at 10.56 eV.", "Up to 8 eV, the mean ε₂ of the transitions between bands has a local peak of 33 at 2.0 eV. For light polarised across c, the ε₂ of the transitions between bands is already over 1 at 0.3 eV, the lowest energy that is looked at, so no onset is given. A clear window, in which it stays under 1 just above the plasmon, is looked for only where the plasmon lies under 5 eV.", "Between 0.5 and 5 eV, a small sphere of it in water absorbs with its most prominent peak at 1.43 eV, where its cross-section for each volume is 6.1 μm² per μm³ and ε is 3.7 + 21i for the polarisation that absorbs most. By 5 eV that cross-section has risen further, to 33. The sphere's plasmon needs ε₁ near −3.5 and a small ε₂.", "From 2.89 eV to 3.97 eV, ε₁ is negative for one polarisation and positive for another, and that is the widest of several such stretches. But to count as hyperbolic it has to be larger in size than ε₂ in both, and no such range is 0.05 eV wide. Within that stretch it comes nearest at 3.72 eV, where ε is −6.0 + 20i across c and 3.2 + 21i along c.", "The remaining notes are on the crystal's structure and ground state.", "The crystal lies 48 meV per atom above another structure of this formula, a measured one (COD 1522747) in space group Fd-3m."]}, "run_times": {"this_property": ["r²SCAN single point with independent-particle optics (3 atoms, 1,125 k-points, 60 bands, k·p interpolation between the k-points): 60 s on 4 vCPUs (Intel Xeon)."]}}